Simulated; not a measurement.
{"material": "amorphous SiO₂/largely crystalline HfO₂ with an oxide layer of 50% La and 50% Li", "family": "dipole layers between amorphous silica and largely crystalline hafnia", "design": {"dopant": "La", "codopant": "Li", "share": 50}, "added_cations_1e14_per_cm2": {"La": 3.63, "Li": 3.63}, "method": "Learned potentials made this structure. NEP89 quenched the two films, and PET-MAD relaxed them, and then, with every mass set to 25 u, melted the middle of the stack at 5000 K, held it at 3200 K for 4.5 ps, cooled it to 1400 K in 9 ps and then to 100 K, and relaxed it. r²SCAN at 500 eV (PAW, Γ point, dipole correction) then relaxed it for up to 12 steps, towards 0.12 eV/Å. Atoms tagged 0 stayed where the potentials put them, and those tagged 2 moved as one body. The undoped stacks' and crystalline oxides' values were calculated beforehand in the DFT code, with the same PAW files. A threshold shift is the vacuum step of a blank, which is the same stack with a layer of HfO₂, less this stack's.", "check_against_measurements": "This method missed its check: for six elements, differences between mean shifts were 0.32 V off, where 0.25 was allowed and predicting no change gives 0.44. That supports a large change's direction, and not its size. The other quantities are unchecked. No measured shift was compared for Li.", "limits": "There is no silicon channel, gate metal or fixed charge, and the layer was put at the interface by hand. The potentials have no explicit long-range electrostatics. PET-MAD's energies favour large dipoles more than r²SCAN's do, so it probably exaggerates differences between layers. The slab's free faces can set its gap. The melt's height is fixed by an assumed volume for each oxide, which the added thickness mostly repeats.", "note": "This is one small glass. Its step scatters from glass to glass by 0.6 to 1.2 V, depending on the layer, so only the mean of many is a prediction. A state's shares are as the DFT code divides it among the atoms, and another division would give other shares.", "zero_of_the_shifts": "The blank only adds HfO₂ to HfO₂, which should shift nothing, yet its vacuum step lies 0.26 ± 0.05 V from that of the stack with no layer, for an unknown cause. So the zero of these shifts is unsure by about that much, and those from the blank were mostly more negative than the measured ones.", "threshold_shift_of_all_cells_V": {"mean": -0.989, "standard_error": 0.079, "cells": 128, "mean_from_the_stack_with_no_layer": -0.724}, "r2SCAN": {"vacuum_step_hafnia_less_silica_eV": -1.62, "slab_gap_eV": 3.879, "highest_filled_state_shares": {"O": 0.94, "Si": 0.04, "Hf": 0.01, "Li": 0.0, "La": 0.01}, "lowest_empty_state_shares": {"O": 0.4, "Si": 0.0, "Hf": 0.6, "Li": 0.0, "La": 0.01}, "threshold_shift_V": 0.061, "largest_force_left_eV_per_angstrom": 0.116, "dopants": {"La": {"effective_coordination_number": 5.8, "oxygen_bond_angstrom": 2.455, "share_of_its_oxygens_on_Si": 0.7, "share_of_its_oxygens_on_Hf": 0.48}, "Li": {"effective_coordination_number": 3.3, "oxygen_bond_angstrom": 1.964, "share_of_its_oxygens_on_Si": 0.71, "share_of_its_oxygens_on_Hf": 0.57}}, "Si_O_Si_bridges": 36, "oxygens_on_one_Si": 24, "O_O_bonds": 0}, "structure_from_the_learned_potentials": {"cell_angstrom": [10.5, 10.5, 28.0], "elements": "O O Si O O O O Si Si O O Si O O O Si O O Si Si Si O O Si O O O Si O O Si Si O O O O O Si Si O O O Si Si O O Si O O Si O O O O O O O O O Si O Si Si O O O O Si Si O O Si O Hf O Hf O Hf Hf O O Hf Hf O O O O Hf O O O O O O O Hf O Hf O Hf O Hf O O Hf O O Hf O O O Hf O Hf O O O O O Hf O O O Hf O O O O Hf Hf O Hf Hf Hf O O O Hf O O O O O Hf O Li La O O Li O O O Li La La O O Li La", "tags": "0111010001010011100100100000110011000100101011101110101000011010111101111122111211212222112221121111121221112222222211111211121212211212222112221111111111111111", "positions_angstrom": [[2.293, 9.936, 6.993], [7.753, 0.659, 9.866], [4.049, 7.793, 14.281], [2.83, 5.374, 10.806], [10.026, 10.475, 7.198], [7.43, 6.829, 15.019], [7.614, 9.796, 5.89], [3.198, 8.731, 6.399], [0.568, 2.601, 8.466], [7.482, 0.514, 12.776], [9.346, 1.275, 5.102], [6.347, 1.489, 13.329], [1.461, 1.271, 8.474], [9.196, 4.045, 5.233], [7.635, 5.118, 12.829], [6.648, 6.201, 9.629], [9.742, 9.377, 18.964], [6.15, 9.936, 8.045], [1.002, 10.329, 7.893], [7.745, 5.327, 14.47], [3.392, 6.002, 7.275], [3.493, 7.612, 7.552], [4.266, 6.282, 13.815], [0.441, 7.893, 5.599], [5.853, 1.203, 6.084], [0.282, 7.858, 7.24], [1.754, 5.787, 7.342], [6.083, 5.442, 6.541], [8.26, 6.458, 9.773], [5.178, 0.181, 10.34], [0.398, 6.431, 8.051], [9.341, 2.633, 6.022], [10.04, 6.362, 11.953], [3.636, 3.032, 10.471], [2.081, 8.043, 5.327], [0.166, 2.857, 6.924], [4.703, 9.292, 5.917], [2.988, 4.24, 9.636], [6.062, 10.117, 6.429], [10.09, 9.16, 5.018], [6.103, 2.96, 12.56], [6.029, 2.026, 8.544], [1.558, 1.521, 14.677], [9.2, 10.286, 5.793], [9.381, 8.632, 10.797], [1.483, 3.774, 9.093], [0.114, 9.722, 10.796], [9.614, 5.577, 7.455], [9.929, 0.68, 11.22], [7.164, 3.991, 11.763], [9.709, 2.408, 9.29], [6.267, 6.156, 7.984], [0.224, 0.521, 14.645], [4.55, 5.86, 6.074], [0.782, 9.576, 9.314], [10.116, 6.56, 5.087], [7.469, 5.895, 5.768], [5.995, 3.833, 6.545], [8.076, 2.392, 7.002], [6.264, 0.559, 9.226], [6.354, 4.893, 19.383], [9.087, 5.544, 5.878], [8.874, 1.68, 10.446], [3.85, 4.76, 8.245], [1.257, 9.426, 11.865], [2.029, 2.29, 13.368], [5.905, 7.384, 10.418], [9.519, 6.99, 10.611], [6.465, 2.39, 7.027], [8.326, 2.921, 11.339], [0.353, 6.715, 9.612], [9.633, 8.002, 18.032], [1.489, 9.799, 17.204], [8.089, 0.297, 18.467], [4.644, 0.428, 20.973], [8.136, 1.69, 22.552], [6.423, 1.572, 14.993], [1.314, 5.73, 18.834], [4.617, 0.458, 15.293], [6.382, 2.841, 22.981], [1.494, 2.433, 16.044], [6.2, 3.174, 16.605], [9.882, 4.275, 21.45], [10.142, 6.859, 19.062], [4.644, 5.678, 20.968], [9.889, 0.399, 22.926], [1.133, 0.433, 20.968], [4.638, 6.937, 22.549], [9.97, 1.352, 18.503], [0.526, 7.709, 14.174], [9.892, 8.09, 22.979], [8.14, 8.406, 21.166], [4.641, 8.404, 21.16], [7.594, 1.895, 17.43], [4.648, 10.125, 17.087], [4.637, 1.69, 22.552], [4.957, 2.33, 18.155], [3.111, 3.171, 17.316], [6.678, 4.253, 15.015], [6.683, 8.071, 16.402], [6.357, 10.139, 19.309], [1.134, 1.69, 22.551], [5.435, 7.287, 17.692], [1.133, 3.157, 21.159], [1.136, 6.941, 22.546], [2.949, 9.762, 19.389], [2.875, 8.051, 15.416], [0.523, 5.965, 15.14], [6.393, 0.399, 22.924], [4.636, 3.152, 21.157], [2.886, 5.648, 22.911], [9.889, 9.527, 21.452], [8.132, 5.683, 20.969], [2.885, 4.271, 21.447], [8.134, 3.156, 21.161], [1.128, 5.681, 20.966], [2.559, 1.691, 18.544], [7.835, 4.421, 17.3], [8.121, 7.336, 17.87], [1.147, 9.19, 15.378], [4.59, 4.615, 17.125], [2.886, 8.088, 22.977], [4.171, 2.394, 15.741], [4.532, 0.523, 18.871], [10.424, 7.848, 16.625], [6.387, 5.648, 22.925], [2.873, 4.376, 19.201], [6.386, 8.089, 22.982], [4.587, 5.827, 18.723], [6.392, 9.523, 21.455], [8.144, 0.432, 20.97], [1.179, 0.313, 18.81], [8.211, 5.532, 18.868], [6.385, 4.274, 21.452], [9.878, 4.348, 19.22], [9.884, 2.842, 22.979], [2.886, 0.398, 22.919], [8.138, 6.938, 22.553], [2.885, 2.839, 22.977], [7.823, 9.643, 16.878], [2.824, 6.932, 18.613], [1.139, 8.407, 21.155], [9.883, 5.649, 22.921], [2.89, 9.523, 21.452], [6.478, 4.744, 10.478], [2.781, 10.309, 12.707], [9.736, 3.09, 17.045], [4.914, 0.667, 13.209], [3.719, 8.616, 12.879], [9.343, 0.523, 13.221], [2.635, 0.207, 14.8], [5.356, 8.729, 14.857], [1.148, 4.994, 16.94], [3.236, 8.563, 17.642], [3.53, 4.013, 12.836], [5.898, 9.086, 11.917], [9.308, 4.972, 14.947], [1.694, 5.222, 13.824], [3.712, 1.358, 9.87], [1.761, 7.03, 12.106]]}, "structure_after_r2SCAN": {"cell_angstrom": [10.5, 10.5, 28.0], "elements": "O O Si O O O O Si Si O O Si O O O Si O O Si Si Si O O Si O O O Si O O Si Si O O O O O Si Si O O O Si Si O O Si O O Si O O O O O O O O O Si O Si Si O O O O Si Si O O Si O Hf O Hf O Hf Hf O O Hf Hf O O O O Hf O O O O O O O Hf O Hf O Hf O Hf O O Hf O O Hf O O O Hf O Hf O O O O O Hf O O O Hf O O O O Hf Hf O Hf Hf Hf O O O Hf O O O O O Hf O Li La O O Li O O O Li La La O O Li La", "tags": "0111010001010011100100100000110011000100101011101110101000011010111101111122111211212222112221121111121221112222222211111211121212211212222112221111111111111111", "positions_angstrom": [[2.293, 9.936, 6.993], [7.767, 0.618, 9.79], [3.926, 7.61, 14.004], [2.857, 5.302, 10.76], [10.026, 10.475, 7.198], [7.23, 6.612, 14.858], [7.614, 9.796, 5.89], [3.198, 8.731, 6.399], [0.568, 2.601, 8.466], [7.361, 0.327, 12.614], [9.346, 1.275, 5.102], [6.212, 1.307, 13.12], [1.461, 1.271, 8.474], [9.196, 4.045, 5.233], [7.34, 5.023, 12.622], [6.608, 6.067, 9.59], [9.562, 9.064, 18.692], [6.15, 9.936, 8.045], [1.002, 10.329, 7.893], [7.443, 5.113, 14.262], [3.392, 6.002, 7.275], [3.493, 7.612, 7.552], [4.107, 6.081, 13.606], [0.441, 7.893, 5.599], [5.853, 1.203, 6.084], [0.282, 7.858, 7.24], [1.754, 5.787, 7.342], [6.083, 5.442, 6.541], [8.193, 6.415, 9.729], [5.164, 0.155, 10.294], [0.398, 6.431, 8.051], [9.341, 2.633, 6.022], [9.891, 6.157, 11.893], [3.618, 2.95, 10.402], [2.081, 8.043, 5.327], [0.166, 2.857, 6.924], [4.703, 9.292, 5.917], [2.997, 4.184, 9.594], [6.062, 10.117, 6.429], [10.09, 9.16, 5.018], [5.988, 2.75, 12.326], [6.029, 2.026, 8.544], [1.394, 1.303, 14.412], [9.2, 10.286, 5.793], [9.356, 8.536, 10.776], [1.475, 3.781, 9.069], [0.08, 9.637, 10.772], [9.614, 5.577, 7.455], [9.894, 0.593, 11.182], [7.045, 3.821, 11.587], [9.716, 2.392, 9.29], [6.267, 6.156, 7.984], [0.036, 0.347, 14.427], [4.55, 5.86, 6.074], [0.781, 9.551, 9.303], [10.116, 6.56, 5.087], [7.469, 5.895, 5.768], [5.995, 3.833, 6.545], [8.076, 2.392, 7.002], [6.258, 0.56, 9.21], [6.142, 4.496, 19.005], [9.087, 5.544, 5.878], [8.877, 1.618, 10.405], [3.85, 4.76, 8.245], [1.182, 9.326, 11.871], [1.842, 2.106, 13.125], [5.787, 7.154, 10.417], [9.442, 6.89, 10.589], [6.465, 2.39, 7.027], [8.302, 2.816, 11.33], [0.32, 6.679, 9.619], [9.404, 7.714, 17.728], [1.316, 9.473, 16.877], [7.912, 0.036, 18.198], [4.42, 0.031, 20.607], [7.912, 1.292, 22.186], [6.276, 1.388, 14.784], [1.059, 5.399, 18.465], [4.448, 0.244, 15.025], [6.158, 2.444, 22.615], [1.338, 2.168, 15.816], [6.029, 2.944, 16.353], [9.658, 3.878, 21.084], [9.908, 6.54, 18.734], [4.42, 5.28, 20.602], [9.665, 0.002, 22.56], [0.909, 0.036, 20.602], [4.414, 6.54, 22.183], [9.807, 1.038, 18.156], [0.275, 7.513, 13.908], [9.668, 7.693, 22.613], [7.916, 8.008, 20.8], [4.417, 8.007, 20.794], [7.402, 1.661, 17.239], [4.523, 9.722, 16.736], [4.413, 1.292, 22.186], [4.757, 1.906, 17.754], [2.958, 2.785, 17.06], [6.301, 4.081, 14.737], [6.453, 7.89, 16.186], [6.159, 9.759, 18.964], [0.91, 1.293, 22.185], [5.239, 6.972, 17.432], [0.909, 2.76, 20.793], [0.911, 6.543, 22.18], [2.749, 9.353, 19.03], [2.71, 7.888, 15.071], [0.158, 5.736, 14.792], [6.169, 0.002, 22.558], [4.412, 2.754, 20.791], [2.662, 5.251, 22.545], [9.665, 9.13, 21.086], [7.908, 5.286, 20.603], [2.661, 3.873, 21.081], [7.91, 2.759, 20.795], [0.904, 5.284, 20.6], [2.407, 1.298, 18.284], [7.659, 4.184, 16.909], [7.874, 7.093, 17.62], [0.947, 8.976, 15.034], [4.373, 4.283, 16.849], [2.662, 7.69, 22.611], [3.951, 2.171, 15.369], [4.324, 0.1, 18.519], [10.184, 7.597, 16.319], [6.163, 5.251, 22.559], [2.61, 4.015, 18.844], [6.162, 7.692, 22.616], [4.361, 5.516, 18.403], [6.168, 9.126, 21.089], [7.92, 0.035, 20.604], [0.976, -0.04, 18.475], [7.992, 5.23, 18.515], [6.161, 3.877, 21.086], [9.633, 4.013, 18.875], [9.66, 2.444, 22.613], [2.662, 0.001, 22.553], [7.914, 6.54, 22.187], [2.661, 2.442, 22.611], [7.686, 9.414, 16.594], [2.587, 6.569, 18.225], [0.914, 8.01, 20.789], [9.659, 5.252, 22.555], [2.665, 9.126, 21.086], [6.469, 4.532, 10.241], [2.759, 10.166, 12.499], [9.551, 2.798, 16.695], [4.778, 0.487, 12.996], [3.635, 8.423, 12.598], [9.187, 0.314, 13.055], [2.471, 0.006, 14.524], [5.248, 8.512, 14.537], [0.712, 4.78, 16.589], [2.973, 8.205, 17.226], [3.426, 3.836, 12.798], [5.84, 8.92, 11.769], [8.995, 4.638, 14.628], [1.501, 5.039, 13.631], [3.669, 1.268, 9.84], [1.679, 6.869, 11.959]]}, "run_times": ["melt and quench of 2 cells with the learned potential PET-MAD, 64 runs (160 atoms): 3,018 to 5,734 s each on 4 vCPUs (AMD EPYC, Intel Xeon).", "r²SCAN relaxation, 128 runs (160 atoms): 147 to 932 s each on 16 vCPUs (AMD EPYC, Intel Xeon).", "HSE06 single point, 4 runs (160 atoms): 391 to 880 s each on 16 vCPUs (AMD EPYC, Intel Xeon)."]}